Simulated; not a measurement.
{"formula": "Sr4Ca3Rh2", "space_group": "C2/m", "property": "electric field gradients and quadrupole couplings", "method": {"name": "r²SCAN", "program": "dft", "known_error": "In our tests on 74 crystals, 83 quadrupole couplings of various elements lay typically 10% from the measured ones, and within 25% four times in five, though small ones can be far off."}, "notes": ["The gradients are for atoms at rest. Vzz is the tensor's principal value of largest size. A coupling is the size of eQVzz/h, for the isotope's tabulated quadrupole moment Q (Stone, IAEA, INDC(NDS)-0833, 2021). A site's number counts its element's sites in the structure's order."], "caution": "Some of these results are doubtful; see the notes after them.", "values": {"sites": {"Sr1": {"Vzz_1e21_V_per_m2": 3.31, "asymmetry": 0.2, "isotope": "87Sr", "quadrupole_coupling_size_MHz": 24.4, "highest_NQR_line_MHz": 4.06}, "Sr2": {"Vzz_1e21_V_per_m2": -2.33, "asymmetry": 0.03, "isotope": "87Sr", "quadrupole_coupling_size_MHz": 17.2, "highest_NQR_line_MHz": 2.87}, "Ca1": {"Vzz_1e21_V_per_m2": 3.37, "asymmetry": 0.18, "Vzz_axis": "at 87° to its shortest bond (to Rh)", "isotope": "43Ca", "quadrupole_coupling_size_MHz": 3.32, "highest_NQR_line_MHz": 0.71}, "Ca2": {"Vzz_1e21_V_per_m2": 2.37, "asymmetry": 0.55, "Vzz_axis": "at 89° to its shortest bond (to Rh)", "isotope": "43Ca", "quadrupole_coupling_size_MHz": 2.34, "highest_NQR_line_MHz": 0.485}, "Rh": {"Vzz_1e21_V_per_m2": 2.87, "asymmetry": 0.81}}}, "structure": {"cell": {"a": 18.085, "b": 4.22, "c": 9.645, "beta": 116.7}, "sites": [["Sr", "4i", 0.2251, 0, 0.1367], ["Sr", "4i", 0.3807, 0, 0.635], ["Ca", "2a", 0, 0, 0], ["Ca", "4i", 0.0782, 0, 0.7197], ["Rh", "4i", 0.4009, 0, 0.0668]], "relaxed_in": "r²SCAN", "starting_structure": "a calculated one from the Alexandria database"}, "ground_state": {"method": "r²SCAN", "program": "dft", "energy_above_hull_meV_per_atom": 70, "magnetic_order": "none"}, "notes_on_the_results": {"notes": ["At Sr1, Sr2 and Rh, a coarser mesh of k-points may change the gradient by up to a quarter, or by 0.04 × 10²¹ V/m² where it is small.", "Where the asymmetry is near 1, Vzz's sign and axis say little."]}, "run_times": {"this_property": ["r²SCAN single point with electric field gradients, 2 runs (9 atoms): 35 s (640 k-points) and 59 s (1,323 k-points) on 16 vCPUs (Intel Xeon)."]}}